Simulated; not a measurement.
{"formula": "Sr2NiPd3Sb4", "space_group": "P-4m2", "property": "electric field gradients and quadrupole couplings", "method": {"name": "r²SCAN", "program": "our DFT code", "known_error": "In our tests on 74 crystals, 83 quadrupole couplings of various elements lay typically 10% from the measured ones, and within 25% four times in five, though small ones can be far off."}, "notes": ["The gradients are for atoms at rest. Vzz is the tensor's principal value of largest size. A coupling is the size of eQVzz/h, for the isotope's tabulated quadrupole moment Q (Stone, IAEA, INDC(NDS)-0833, 2021). A site's number counts its element's sites in the structure's order.", "Spin–orbit coupling is left out, which can move the gradients at and beside Sb. In our tests it moved some heavy elements' by next to nothing, and Bi's in Bi₂Se₃ by over half.", "The gradient at Ni is less sure than the known error says. In our repeats of gradients over 0.3 × 10²¹ V/m² that passed our other checks, our DFT code's and VASP's sizes differed by over a quarter at 17 of 48 sites of Ni and 12 of 44 of Ir, against 4% of all others."], "caution": "Some of these results are doubtful; see the notes after them.", "structure": {"cell": {"a": 4.618, "c": 10.748}, "sites": [["Sr", "2g", 0, 0.5, 0.2389], ["Ni", "1a", 0, 0, 0], ["Pd", "1b", 0.5, 0.5, 0], ["Pd", "2g", 0, 0.5, 0.6328], ["Sb", "1c", 0.5, 0.5, 0.5], ["Sb", "1d", 0, 0, 0.5], ["Sb", "2g", 0, 0.5, 0.8804]], "relaxed_in": "r²SCAN", "starting_structure": "a calculated one from the Alexandria database"}, "values": {"sites": {"Sr": {"Vzz_1e21_V_per_m2": 1.3, "asymmetry": 0.13, "isotope": "87Sr", "quadrupole_coupling_size_MHz": 9.59, "highest_NQR_line_MHz": 1.6}, "Ni": {"Vzz_1e21_V_per_m2": -1.03, "asymmetry": 0.0, "isotope": "61Ni", "quadrupole_coupling_size_MHz": 4.03, "highest_NQR_line_MHz": 2.01}, "Pd1": {"Vzz_1e21_V_per_m2": 0.91, "asymmetry": 0.0, "isotope": "105Pd", "quadrupole_coupling_size_MHz": 14.6, "highest_NQR_line_MHz": 4.37}, "Pd2": {"Vzz_1e21_V_per_m2": -2.18, "asymmetry": 0.0, "isotope": "105Pd", "quadrupole_coupling_size_MHz": 34.9, "highest_NQR_line_MHz": 10.5}, "Sb1": {"Vzz_1e21_V_per_m2": -20.4, "asymmetry": 0.0, "Vzz_axis": "along c", "isotope": "121Sb", "quadrupole_coupling_size_MHz": 267, "highest_NQR_line_MHz": 80.2}, "Sb2": {"Vzz_1e21_V_per_m2": -21.4, "asymmetry": 0.0, "Vzz_axis": "along c", "isotope": "121Sb", "quadrupole_coupling_size_MHz": 281, "highest_NQR_line_MHz": 84.4}, "Sb3": {"Vzz_1e21_V_per_m2": -3.09, "asymmetry": 0.92, "Vzz_axis": "at right angles to c", "isotope": "121Sb", "quadrupole_coupling_size_MHz": 40.6, "highest_NQR_line_MHz": 10.9}}}, "ground_state": {"method": "r²SCAN", "program": "our DFT code", "energy_above_hull_meV_per_atom": 26, "magnetic_order": "none"}, "notes_on_the_results": {"notes": ["By Löwdin's projections, Sb1's p orbital along the axis of Vzz holds 1.29 electrons, and the two across it 1.04 each on average; Sb2's p orbital along the axis of Vzz holds 1.29 electrons, and the two across it 1.04 each on average; Sb3's p orbital along the axis of Vzz holds 1.26 electrons, and the two across it 1.20 each on average. These counts move charge from anions to cations, so they compare only between sites with like neighbours, and to about 0.03 electron. In our tests such counts followed large changes of a gradient, but not always those of about 10%.", "The gradient at Pd1 and Pd2 is what is left of large parts that cancel. In our repeats of gradients over 0.3 × 10²¹ V/m² that passed our other checks, our DFT code's and VASP's sizes differed by over a quarter at 3 of 36 sites of Pd and 12 of 55 of Pt.", "At Sr, Ni, Pd1 and Pd2, a coarser mesh of k-points may change the gradient by up to a quarter, or by 0.04 × 10²¹ V/m² where it is small.", "Where the asymmetry is near 1, Vzz's sign and axis say little."]}, "run_times": {"this_property": ["Our DFT code, r²SCAN single point with electric field gradients (10 atoms, 1,690 k-points): 36 s on 16 vCPUs (AMD EPYC).", "Our DFT code, r²SCAN single point with electric field gradients (10 atoms, 784 k-points): 70 s on 4 vCPUs (AMD EPYC).", "Our DFT code, r²SCAN single point (10 atoms, 384 k-points): 58 s on 4 vCPUs (AMD EPYC).", "Together these used 18 vCPU-minutes."]}}